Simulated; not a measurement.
{"formula": "La3CuSnS7", "space_group": "P6_3", "property": "Seebeck coefficient against doping and temperature", "of": {"carriers": "electrons"}, "method": {"name": "Boltzmann equation at a constant relaxation time, on r²SCAN's bands with spin–orbit coupling", "program": "The DFT code and BoltzTraP2 26.3.1", "known_error": "In our only tests with gaps over 1 eV in r²SCAN, on three oxides and TiCoSb, whose gaps reach 2.2 eV, it fell short of all 14 measured coefficients, typically by a third. Our checks add no k-points between the lines that a note describes, so a value can occasionally be off by several times what they show, above all where many bands cross near an edge, as in a supercell."}, "notes": ["Each mass is that of one parabolic band with as many electrons and the same conductivity or Seebeck coefficient.", "The values without an axis are for grains of all orientations side by side.", "While one sign of carrier conducts, the coefficient depends on how the relaxation time changes with energy, and not on its length. The second set of values has scattering in proportion to the density of states, which in doped crystals missed measurements by more, nearly always falling short, and sometimes had the wrong sign.", "The highest power factor is sought among the dopings of 10¹⁷ to 10²¹ per cm³ that give the coefficient the carriers' own sign, and leave the Fermi level within 0.5 eV of the gap.", "Doping only moves the Fermi level in the static crystal's bands, which is crude at 10²¹ per cm³. Phonon drag and polarons are left out, and whether the crystal can be so doped or so heated isn't calculated.", "The remaining notes are on the crystal's structure and ground state.", "r²SCAN puts Cu's and Ag's filled d levels too high, so such a compound's gap is typically 0.6 to 1.1 eV too narrow, and can close."], "values": {"net_doping_per_cm3": [1e+18, 1e+19, 1e+20, 1e+21], "seebeck_coefficient_microvolt_per_K": {"300 K": [-596, -399, -215, -60], "600 K": [-684, -486, -290, -105], "900 K": [-725, -526, -329, -135]}, "seebeck_coefficient_with_scattering_by_density_of_states_microvolt_per_K": {"300 K": [-512, -317, -142, -26], "600 K": [-621, -423, -230, -66], "900 K": [-679, -481, -285, -106]}, "seebeck_coefficient_by_axis_microvolt_per_K": {"a": {"300 K": [-582, -385, -196, -42], "600 K": [-667, -469, -273, -96], "900 K": [-718, -520, -323, -139]}, "c": {"300 K": [-603, -407, -225, -66], "600 K": [-692, -494, -297, -108], "900 K": [-727, -529, -331, -134]}}, "conductivity_over_relaxation_time_1e18_per_ohm_m_s": {"300 K": [0.024, 0.24, 2.3, 17], "600 K": [0.018, 0.18, 1.7, 13], "900 K": [0.014, 0.14, 1.3, 11]}, "conductivity_over_relaxation_time_by_axis_1e18_per_ohm_m_s": {"a": {"300 K": [0.013, 0.12, 1.2, 6.5], "600 K": [0.0081, 0.081, 0.77, 5.2], "900 K": [0.0058, 0.058, 0.56, 4.4]}, "c": {"300 K": [0.046, 0.46, 4.5, 37], "600 K": [0.037, 0.37, 3.7, 30], "900 K": [0.029, 0.29, 2.8, 24]}}, "undoped_seebeck_coefficient_microvolt_per_K": {"900 K": -693}, "undoped_seebeck_coefficient_with_scattering_by_density_of_states_microvolt_per_K": {"900 K": -767}, "undoped_seebeck_coefficient_by_axis_microvolt_per_K": {"a": {"900 K": -57}, "c": {"900 K": -1148}}, "undoped_conductivity_over_relaxation_time_1e18_per_ohm_m_s": {"900 K": 1.9e-05}, "undoped_conductivity_over_relaxation_time_by_axis_1e18_per_ohm_m_s": {"a": {"900 K": 1.2e-05}, "c": {"900 K": 3.3e-05}}, "undoped_carriers_of_each_sign_per_cm3": {"900 K": 1100000000000000.0}, "fermi_level_above_the_conduction_band_bottom_eV": {"300 K": [-0.11, -0.05, 0.02, 0.13], "600 K": [-0.29, -0.17, -0.05, 0.11], "900 K": [-0.49, -0.31, -0.13, 0.08]}, "conductivity_mass_in_electron_masses": {"300 K": [1.2, 1.2, 1.2, 1.7], "600 K": [1.6, 1.6, 1.6, 2.1], "900 K": [2.1, 2.1, 2.1, 2.6]}, "seebeck_mass_in_electron_masses": {"300 K": [2.2, 2.2, 2.4, 2.0], "600 K": [2.2, 2.2, 2.2, 1.9], "900 K": [2.0, 2.0, 2.0, 1.8]}, "highest_power_factor_over_relaxation_time_1e10_W_per_m_K2_s": {"300 K": 12, "600 K": 20, "900 K": 22}, "doping_at_that_power_factor_per_cm3": {"300 K": 3e+20, "600 K": 4e+20, "900 K": 5e+20}, "seebeck_coefficient_at_that_power_factor_microvolt_per_K": {"300 K": -147, "600 K": -180, "900 K": -189}, "gap_of_these_bands_eV": 2.09}, "structure": {"cell": {"a": 10.334, "c": 6.137}, "sites": [["La", "6c", 0.1352, 0.3569, 0], ["Cu", "2a", 0, 0, 0.0492], ["Sn", "2b", "1/3", "2/3", 0.4246], ["S", "2b", "1/3", "2/3", 0.8091], ["S", "6c", 0.0917, 0.5743, 0.2602], ["S", "6c", 0.0962, 0.2489, 0.5345]], "relaxed_in": "r²SCAN", "starting_structure": "a calculated one from the Materials Project"}, "ground_state": {"method": "r²SCAN", "program": "dft", "energy_above_hull_meV_per_atom": 0, "magnetic_order": "none"}, "notes_on_the_results": {"notes": ["The bands have a gap of 2.09 eV, against a gap of 2.11 eV without spin–orbit coupling. r²SCAN puts empty f bands too low and filled ones too high, so these results would be unreliable if the narrow f bands of La lay near a band edge, which this calculation doesn't tell.", "Within 0.3 eV of their bottom, the conduction bands have minima at a point near k = (0, 0, 0.32) (2 valleys), at L (one valley, in one spin–orbit branch, 0.15 eV higher), at K (2 valleys, 0.17 eV higher) and at a point near k = (0.33, 0.33, 0.12) (4 valleys, in one spin–orbit branch, 0.26 eV higher). Here k is in the reciprocal axes of the conventional cell. Valleys with a barrier of under 15 meV between them count as one. Where the coupling parts the spins, a valley that is named for a point may lie beside it. Where two bands cross, the interpolation can make the crossing look like a valley.", "The sums count the calculated bands' states within 1.2 eV of the band edges, with BoltzTraP2's limit on the Fermi function's argument (fd._FD_XMAX) set to 60. For the second set, our script finds the mean squared velocity at each energy in bins of 0.005 meV, on up to eight randomly shifted k-meshes.", "BoltzTraP2 interpolated the bands from 225 k-points that symmetry leaves distinct, and misses further points near the edges by about 4 meV. The crystal's lattice planes lie up to 8.9 Å apart, so each k-point near a band edge was put on a line of 16 across the zone, at right angles to those planes. As a check, the sums were repeated with lines of half as many, with other random shifts. That changes the given tables of Seebeck coefficients and conductivities by 5% or less, with a coefficient's size taken as at least 86 μV/K and at most 500.", "The undoped values hang on the gap, and the coefficient above all on the assumption that electrons and holes have the same relaxation time. At 900 K they hold only for a perfect crystal, since a real one's defects can outnumber so few carriers. At 300 and 600 K so few carriers cross the gap that they aren't given."]}, "run_times": {"this_property": ["r²SCAN+SOC single point with band energies, 3 runs (24 atoms, 36 k-points): from 61 s (bands at 16 k-points) to 2.8 min (bands at 73 k-points) on 16 vCPUs (AMD EPYC), summing to 6.5 min.", "r²SCAN+SOC single point with band energies (24 atoms, 36 k-points, bands at 101 k-points): 8.6 min on 16 vCPUs (Intel Xeon).", "BoltzTraP2, band interpolation and Boltzmann transport, 2 runs (24 atoms, 70 bands): 23 s (225 irreducible k-points) and 24 s (145 irreducible k-points) on 4 vCPUs (AMD EPYC).", "BoltzTraP2, band interpolation and search for valleys (24 atoms, 70 bands, 130 irreducible k-points): 2 s on 4 vCPUs (AMD EPYC).", "Together these used 4.1 vCPU-hours."]}}